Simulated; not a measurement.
{"formula": "CaWN3", "space_group": "C2/m", "property": "Bader charges", "method": {"name": "r²SCAN, with Bader's analysis of the density", "program": "our DFT code", "known_error": "In our tests on over 100 crystals, our DFT code's and VASP's mean charges of an element differed by 0.01 e in the median, and by about 0.3 e at most, in perchlorates, where our DFT code's match a calculation with all the electrons."}, "notes": ["Sites are numbered by element in the order of the structure's list, and are given only where an element's atoms differ by 0.05 e or more.", "A Bader charge is not an oxidation state: in a salt it's usually smaller, and in an alloy it also counts how the atoms share the space.", "Our own script averages the atoms' charges, and gives any maximum of the density on a bond between two like atoms of a non-metal or metalloid to those atoms.", "The values leave out spin–orbit coupling."], "values": {"mean_charges_e": {"Ca": 1.54, "W": 2.49, "N": -1.34}, "charges_of_unlike_sites_e": {"N1": -1.57, "N2": -1.45, "N3": -1.01}, "mean_basin_volumes_Å3": {"Ca": 13.1, "W": 11.6, "N": 15.9}}, "structure": {"cell": {"a": 14.426, "b": 3.618, "c": 5.778, "beta": 106.27}, "sites": [["Ca", "4i", 0.0897, 0, 0.291], ["W", "4i", 0.343, 0, 0.1253], ["N", "4i", 0.1918, 0, 0.0214], ["N", "4i", 0.3703, 0, 0.4443], ["N", "4i", 0.4656, 0, 0.0564]], "relaxed_in": "r²SCAN", "starting_structure": "a calculated one from the Materials Project"}, "ground_state": {"method": "r²SCAN", "program": "our DFT code", "energy_above_hull_meV_per_atom": 103, "magnetic_order": "none"}, "notes_on_the_results": {"notes": ["The remaining notes are on the crystal's structure and ground state.", "Another structure of this formula, one built by analogy with a form of SrWN₃, in space group P1, lies 15 meV per atom below the crystal.", "At its size, the gap in r²SCAN is typically 20 to 40% too narrow, by our tests, and can be under half the real one."]}, "run_times": {"this_property": ["Our DFT code, r²SCAN single point with Bader charges (10 atoms, 280 k-points): 20 s on 4 vCPUs (AMD EPYC)."]}}